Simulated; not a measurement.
{"material": "amorphous Zr₆₅Hf₁₄Mg₁₃Ta₈ oxide", "family": "amorphous high-κ oxides", "design": {"base": "Zr", "second": "Hf", "second_percent": 14, "third": "Ta", "third_percent": 8, "fourth": "Mg", "fourth_percent": 13, "nitrogen": 0}, "nominal_atomic_percent": {"Hf": 4.81, "Mg": 4.47, "O": 65.64, "Ta": 2.75, "Zr": 22.34}, "method": "One cell of this glass, which learned potentials quenched from the melt and DFT then relaxed. One cell's values scatter about the glass's. Springs kept the hot anions from pairing. So fast a quench leaves more disorder than a real glass has, and the composition may really crystallise or unmix. VASP then calculated the cells in r²SCAN+rVV10 at one k-point, without spin. A cell counts as relaxed if no force is over 0.15 eV/Å. A learned potential proposes how the ions follow a strain or a field, and directions in which it slides are pinned. That can leave one cell's modulus a fifth too high. The moduli are Voigt's averages, an upper bound. Neighbours are counted within 1.32 times the cation's usual distance to its three nearest anions, and their means are over the cations. The mean bond length averages each kind of bond's median. The formation energy is from the elements' crystals and molecules, whose runs had their own cutoff and k-meshes, with no correction. The electrons' responses are plain r²SCAN's. The spectrum is of independent electrons on a finer mesh, with the empty bands raised by HSE06's shift. Tauc's line is fitted where α is 30,000 to 200,000 per cm, and no gap is given where it ends well below the cells' lowest transitions. The index is at 633 nm, from ε∞ in a finite field, with that spectrum's dispersion.", "check_against_measurements": {"summary": "Against measurements on dense films and bulk glasses of oxides and oxynitrides, this method's mean error, and its root-mean-square error in a change, were: density 1% low and 5% (45 cases); Young's modulus 18% low and 21% (29 cases); index 1% high and 3% (34 cases); dielectric constant κ 3% low and 37% (76 cases); Tauc gap 13% low and 23% (31 cases, and 1 with no value). Over amorphous materials of all sorts, they were 1% high and 2% for 50 bond lengths, and 1% high and 13% for 53 coordination numbers. No formation energy or thermal conductivity was compared.", "properties": {"density": {"bar": "met", "least_change_taken_as_resolved": "12%"}, "Young's modulus": {"bar": "missed, with an error in a change of 21% (23% among films), against a bar of 11% and 64% for predicting no change", "least_change_taken_as_resolved": "26%"}, "refractive index": {"bar": "missed, with an error in a change of 4.1% among films, against a bar of 3.5% and 19% for predicting no change", "least_change_taken_as_resolved": "7%"}, "dielectric constant κ": {"bar": "missed, with an error in a change of 37% (45% among films), against a bar of 15% and 90% for predicting no change", "least_change_taken_as_resolved": "57%"}, "Tauc gap": {"bar": "missed, with an error in a change of 23%, against a bar of 9% and 39% for predicting no change", "least_change_taken_as_resolved": "26%"}, "mean bond length": {"bar": "missed, with an error in a change of 2.7% among films, against a bar of 2% and 22% for predicting no change", "least_change_taken_as_resolved": "4%"}, "mean coordination number": {"bar": "missed, with an error in a change of 13% (15% among films), against a bar of 10% and 69% for predicting no change", "least_change_taken_as_resolved": "17%"}}}, "known_limit": "In the comparison with measurements, five of nine films with much La or Zr had a calculated κ of 1.6 to 1.8 times the measured one, though two of LaLuO₃ had a third too little. So a rise in κ that comes from adding either may not be real.", "atoms_in_the_cell": {"Hf": 5, "Mg": 4, "O": 63, "Ta": 2, "Zr": 22}, "density_g_per_cm3": 6.199, "youngs_modulus_gpa": 149.706, "mean_coordination": 6.242, "mean_bond_length_angstrom": 2.111, "formation_energy_ev_per_atom": -3.555, "static_dielectric_constant": 25.511, "refractive_index": 2.156, "tauc_gap_ev": 5.136, "bulk_modulus_gpa": 130.009, "shear_modulus_gpa": 57.223, "electronic_dielectric_constant": 4.49, "hse06_gap_between_levels_at_gamma_ev": 4.928, "failures": [], "structure_from_the_learned_potential": {"cubic_cell_side_angstrom": 10.551, "positions_angstrom": {"Hf": [[9.149, 0.718, 4.312], [9.162, 1.371, 7.278], [6.277, 0.041, 7.086], [10.275, 0.502, 1.557], [8.713, 4.882, 9.44]], "Mg": [[8.144, 0.272, 9.836], [1.675, 6.26, 8.252], [5.0, 5.841, 4.485], [1.184, 8.525, 2.595]], "O": [[6.458, 2.787, 2.088], [8.067, 7.171, 3.013], [2.954, 1.867, 6.014], [10.265, 9.968, 3.294], [10.037, 0.524, 8.891], [4.98, 4.002, 0.202], [5.761, 7.056, 8.289], [5.039, 3.978, 8.066], [4.832, 3.787, 4.271], [5.003, 6.883, 0.289], [3.143, 6.273, 3.596], [6.418, 0.794, 0.14], [10.535, 4.355, 10.156], [1.274, 1.808, 0.848], [10.165, 5.33, 5.17], [5.327, 7.888, 3.865], [3.03, 9.198, 3.195], [4.689, 9.642, 8.282], [7.406, 1.345, 8.303], [0.605, 7.43, 4.212], [4.245, 9.362, 0.785], [7.964, 0.38, 5.968], [9.647, 3.189, 8.091], [8.194, 1.041, 2.44], [2.135, 1.122, 3.273], [0.63, 4.817, 2.28], [6.239, 8.623, 6.277], [6.778, 8.815, 1.108], [9.747, 8.487, 7.849], [2.539, 5.119, 9.844], [7.445, 3.55, 10.057], [3.894, 6.194, 6.057], [8.693, 7.942, 5.673], [2.334, 7.295, 1.339], [1.624, 2.056, 8.135], [1.866, 3.873, 4.598], [0.468, 7.039, 9.605], [1.661, 7.499, 6.621], [4.637, 0.749, 2.637], [5.346, 5.672, 2.451], [3.746, 1.307, 10.019], [10.147, 2.176, 2.904], [9.272, 9.519, 0.389], [9.8, 2.44, 5.577], [10.5, 0.034, 5.95], [1.615, 4.79, 7.004], [7.022, 3.094, 6.106], [3.22, 3.275, 1.916], [9.275, 1.876, 0.332], [5.327, 0.907, 5.37], [1.276, 9.833, 0.923], [1.917, 9.764, 8.678], [8.63, 5.289, 1.116], [8.395, 5.577, 7.527], [4.986, 1.527, 7.771], [6.908, 6.045, 5.238], [8.442, 4.271, 3.544], [3.338, 7.22, 8.692], [3.235, 9.736, 6.18], [10.317, 7.291, 1.671], [8.057, 6.883, 9.679], [7.412, 9.747, 3.786], [7.225, 9.307, 8.71]], "Ta": [[4.95, 3.895, 2.257], [7.093, 8.027, 4.471]], "Zr": [[8.361, 3.261, 1.713], [0.056, 8.592, 5.964], [5.515, 8.605, 9.882], [9.738, 5.916, 3.247], [0.366, 2.457, 9.662], [3.536, 0.227, 4.43], [4.021, 7.939, 7.01], [7.741, 7.579, 7.62], [3.099, 0.59, 7.894], [1.926, 5.986, 5.126], [6.439, 0.123, 2.031], [8.27, 4.572, 5.661], [0.32, 9.076, 9.505], [5.669, 2.439, 9.558], [5.056, 2.901, 6.115], [3.07, 0.451, 1.189], [1.196, 5.903, 0.583], [4.467, 5.531, 9.358], [1.186, 3.046, 6.335], [4.101, 7.535, 2.165], [1.489, 3.005, 2.855], [8.422, 7.577, 0.98]]}}, "structure_relaxed_by_dft": {"cubic_cell_side_angstrom": 10.536, "positions_angstrom": {"Hf": [[9.109, 0.723, 4.307], [9.141, 1.373, 7.279], [6.266, 0.045, 7.074], [10.249, 0.486, 1.567], [8.706, 4.87, 9.415]], "Mg": [[8.131, 0.271, 9.826], [1.681, 6.261, 8.237], [5.008, 5.832, 4.468], [1.186, 8.505, 2.59]], "O": [[6.463, 2.782, 2.095], [8.06, 7.177, 3.012], [2.95, 1.869, 6.008], [10.244, 9.95, 3.31], [10.02, 0.518, 8.89], [4.978, 3.994, 0.2], [5.757, 7.043, 8.269], [5.042, 3.978, 8.048], [4.831, 3.783, 4.259], [5.01, 6.87, 0.282], [3.139, 6.261, 3.577], [6.406, 0.784, 0.141], [10.51, 4.336, 10.175], [1.269, 1.801, 0.856], [10.188, 5.31, 5.18], [5.314, 7.868, 3.863], [3.032, 9.202, 3.172], [4.68, 9.632, 8.249], [7.39, 1.345, 8.304], [0.606, 7.414, 4.206], [4.246, 9.352, 0.773], [7.953, 0.367, 5.975], [9.627, 3.193, 8.095], [8.182, 1.033, 2.426], [2.116, 1.118, 3.261], [0.625, 4.821, 2.292], [6.224, 8.611, 6.267], [6.764, 8.799, 1.107], [9.749, 8.48, 7.824], [2.533, 5.11, 9.82], [7.44, 3.548, 10.058], [3.902, 6.168, 6.041], [8.695, 7.954, 5.654], [2.337, 7.287, 1.323], [1.595, 2.041, 8.11], [1.871, 3.851, 4.592], [0.461, 7.022, 9.581], [1.672, 7.483, 6.609], [4.624, 0.779, 2.624], [5.356, 5.666, 2.435], [3.736, 1.304, 10.001], [10.12, 2.172, 2.904], [9.252, 9.507, 0.395], [9.729, 2.473, 5.576], [10.482, 0.073, 5.948], [1.647, 4.776, 7.006], [7.0, 3.08, 6.109], [3.212, 3.276, 1.907], [9.262, 1.862, 0.332], [5.315, 0.904, 5.37], [1.269, 9.812, 0.931], [1.911, 9.748, 8.673], [8.618, 5.3, 1.122], [8.399, 5.563, 7.5], [4.974, 1.532, 7.76], [6.916, 6.048, 5.234], [8.436, 4.28, 3.551], [3.344, 7.216, 8.679], [3.202, 9.722, 6.16], [10.303, 7.289, 1.669], [8.057, 6.866, 9.649], [7.382, 9.749, 3.787], [7.218, 9.3, 8.697]], "Ta": [[4.951, 3.888, 2.249], [7.08, 8.006, 4.481]], "Zr": [[8.363, 3.26, 1.712], [0.077, 8.602, 5.952], [5.507, 8.593, 9.851], [9.731, 5.929, 3.252], [0.372, 2.449, 9.665], [3.531, 0.246, 4.427], [4.016, 7.926, 6.983], [7.74, 7.555, 7.606], [3.088, 0.593, 7.872], [1.926, 5.963, 5.117], [6.421, 0.108, 2.039], [8.291, 4.521, 5.655], [0.314, 9.065, 9.497], [5.66, 2.413, 9.553], [5.031, 2.927, 6.121], [3.058, 0.441, 1.194], [1.189, 5.895, 0.578], [4.47, 5.521, 9.34], [1.166, 3.053, 6.324], [4.104, 7.523, 2.153], [1.483, 3.001, 2.836], [8.401, 7.551, 0.977]]}}, "run_times": ["melt and quench on the learned potential PET-MAD-S 1.6 (with VASP's single points, to correct its pressure), 6 runs (96 to 103 atoms): 5,862 to 8,276 s each on 4 vCPUs (AMD EPYC).", "r²SCAN+rVV10 relaxation in VASP, 6 runs (96 to 103 atoms): 284 to 697 s each on 16 vCPUs (AMD EPYC).", "r²SCAN response to a field in VASP, 4 runs (96 to 101 atoms): 1,386 to 2,337 s each on 16 vCPUs (AMD EPYC).", "r²SCAN+rVV10 force constants in VASP, 4 runs (96 to 101 atoms): 510 to 714 s each on 16 vCPUs (AMD EPYC, Intel Xeon).", "r²SCAN+rVV10 elastic constants in VASP, 5 runs (96 to 103 atoms): 802 to 1,208 s each on 16 vCPUs (AMD EPYC, Intel Xeon).", "HSE06 levels in VASP, 4 runs (96 to 101 atoms): 166 to 405 s each on 16 vCPUs (AMD EPYC, Intel Xeon).", "r²SCAN optical spectrum in VASP, 4 runs (96 to 101 atoms): 752 to 886 s each on 16 vCPUs (AMD EPYC).", "r²SCAN+rVV10 elastic constants in VASP, with no result: 1,988 s on 16 vCPUs (AMD EPYC)."]}